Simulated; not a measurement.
{"formula": "Ba2ZnF6", "space_group": "I4/mmm", "property": "infrared spectrum", "method": {"name": "r²SCAN, from the harmonic vibrations at Γ and the Born charges", "program": "dft", "known_error": "In our tests of r²SCAN on 200 measured infrared and Raman lines of 41 crystals, half of the frequencies were within 1.6% and nine in ten within 7%, soft ones worst, but no intensity was compared with a measurement."}, "notes": ["By symmetry, the optical modes are 2A1g + B1g + 3Eg, seen in Raman spectra alone; 4A2u + 5Eu, seen in infrared spectra alone; and B2u, seen in neither.", "The lines are at their harmonic, transverse frequencies. Stability away from Γ wasn't calculated. Intensities are areas, averaged over directions and for a mole of the formula as it's written. A relative one has the largest as 100, and is null where symmetry forbids the line. Brackets give the direction of the field that is absorbed. Only the main shares of the kinetic energy are given. A line with no motion named may still stretch bonds.", "The remaining notes are on the crystal's structure and ground state.", "The gap of a halide in r²SCAN is typically 25 to 35% too narrow, by our tests."], "structure": {"cell": {"a": 4.122, "c": 15.965}, "sites": [["Ba", "4e", 0, 0, 0.3496], ["Zn", "2a", 0, 0, 0], ["F", "4c", 0, 0.5, 0], ["F", "4d", 0, 0.5, 0.25], ["F", "4e", 0, 0, 0.1212]], "relaxed_in": "r²SCAN", "starting_structure": "a calculated one from the Materials Project"}, "values": {"infrared_active_lines": 9, "strongest_line_cm-1": 168, "its_intensity_km_per_mol": 772, "total_intensity_km_per_mol": 2045, "highest_polar_longitudinal_frequency_cm-1": 502, "lines": [{"frequency_cm-1": 69, "symmetry": "Eu (⊥ c)", "relative_intensity": 22, "raman_active": false, "kinetic_energy": "F 46%, Zn 27%, Ba 26%"}, {"frequency_cm-1": 78, "symmetry": "Eg", "relative_intensity": null, "raman_active": true, "kinetic_energy": "Ba 99%"}, {"frequency_cm-1": 78, "symmetry": "A2u (∥ c)", "relative_intensity": 21, "raman_active": false, "kinetic_energy": "F 45%, Ba 33%, Zn 22%"}, {"frequency_cm-1": 133, "symmetry": "Eu (⊥ c)", "relative_intensity": 9, "raman_active": false, "kinetic_energy": "F 91%"}, {"frequency_cm-1": 141, "symmetry": "B2u", "relative_intensity": null, "raman_active": false, "kinetic_energy": "F 100%"}, {"frequency_cm-1": 146, "symmetry": "A1g", "relative_intensity": null, "raman_active": true, "kinetic_energy": "Ba 99%"}, {"frequency_cm-1": 161, "symmetry": "Eg", "relative_intensity": null, "raman_active": true, "kinetic_energy": "F 100%"}, {"frequency_cm-1": 168, "symmetry": "Eu (⊥ c)", "relative_intensity": 100, "raman_active": false, "kinetic_energy": "F 53%, Zn 46%"}, {"frequency_cm-1": 222, "symmetry": "Eu (⊥ c)", "relative_intensity": 23, "raman_active": false, "kinetic_energy": "F 91%"}, {"frequency_cm-1": 223, "symmetry": "A2u (∥ c)", "relative_intensity": 28, "raman_active": false, "kinetic_energy": "F 64%, Zn 36%"}, {"frequency_cm-1": 235, "symmetry": "B1g", "relative_intensity": null, "raman_active": true, "kinetic_energy": "F 100%"}, {"frequency_cm-1": 286, "symmetry": "Eg", "relative_intensity": null, "raman_active": true, "kinetic_energy": "F 99%"}, {"frequency_cm-1": 325, "symmetry": "A2u (∥ c)", "relative_intensity": 22, "raman_active": false, "kinetic_energy": "F 94%"}, {"frequency_cm-1": 396, "symmetry": "Eu (⊥ c)", "relative_intensity": 26, "raman_active": false, "kinetic_energy": "F 93%", "motion": "stretches Zn–F"}, {"frequency_cm-1": 422, "symmetry": "A1g", "relative_intensity": null, "raman_active": true, "kinetic_energy": "F 99%", "motion": "stretches Zn–F"}, {"frequency_cm-1": 474, "symmetry": "A2u (∥ c)", "relative_intensity": 13, "raman_active": false, "kinetic_energy": "F 72%, Zn 27%", "motion": "stretches Zn–F"}]}, "ground_state": {"method": "r²SCAN", "program": "dft", "energy_above_hull_meV_per_atom": 4, "magnetic_order": "none"}, "notes_on_the_results": {"notes": ["The Born charges, as means over directions and each element's atoms, are 2.68 for Ba, 2.25 for Zn and −1.27 for F."]}, "run_times": {"this_property": ["r²SCAN DFPT Γ-point phonons, permittivity and Born charges with their ground state (9 atoms, 64 k-points, 64-point k-mesh for the density and further k-points of its own for the field's response): 30 s on 4 vCPUs (AMD EPYC)."]}}